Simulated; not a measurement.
{"material": "amorphous SiO₂/largely crystalline HfO₂ with an oxide layer of 50% In and 50% Li", "family": "dipole layers between amorphous silica and largely crystalline hafnia", "design": {"dopant": "Li", "codopant": "In", "share": 50}, "added_cations_1e14_per_cm2": {"In": 3.63, "Li": 3.63}, "method": "Learned potentials made this structure. NEP89 quenched the two films, and PET-MAD relaxed them, and then, with every mass set to 25 u, melted the middle of the stack at 5000 K, held it at 3200 K for 4.5 ps, cooled it to 1400 K in 9 ps and then to 100 K, and relaxed it. r²SCAN at 500 eV (PAW, Γ point, dipole correction) then relaxed it for up to 12 steps, towards 0.12 eV/Å. Atoms tagged 0 stayed where the potentials put them, and those tagged 2 moved as one body. The undoped stacks' and crystalline oxides' values were calculated beforehand in the DFT code, with the same PAW files. A threshold shift is the vacuum step of a blank, which is the same stack with a layer of HfO₂, less this stack's.", "check_against_measurements": "This method missed its check: for six elements, differences between mean shifts were 0.32 V off, where 0.25 was allowed and predicting no change gives 0.44. That supports a large change's direction, and not its size. The other quantities are unchecked. No measured shift was compared for In. No measured shift was compared for Li.", "limits": "There is no silicon channel, gate metal or fixed charge, and the layer was put at the interface by hand. The potentials have no explicit long-range electrostatics. PET-MAD's energies favour large dipoles more than r²SCAN's do, so it probably exaggerates differences between layers. The slab's free faces can set its gap. The melt's height is fixed by an assumed volume for each oxide, which the added thickness mostly repeats.", "note": "This is one small glass. Its step scatters from glass to glass by 0.6 to 1.2 V, depending on the layer, so only the mean of many is a prediction. A state's shares are as the DFT code divides it among the atoms, and another division would give other shares.", "zero_of_the_shifts": "The blank only adds HfO₂ to HfO₂, which should shift nothing, yet its vacuum step lies 0.26 ± 0.05 V from that of the stack with no layer, for an unknown cause. So the zero of these shifts is unsure by about that much, and those from the blank were mostly more negative than the measured ones.", "threshold_shift_of_all_cells_V": {"mean": -0.662, "standard_error": 0.074, "cells": 127, "mean_from_the_stack_with_no_layer": -0.394}, "r2SCAN": {"vacuum_step_hafnia_less_silica_eV": -1.089, "slab_gap_eV": 2.656, "highest_filled_state_shares": {"O": 0.93, "Si": 0.0, "Hf": 0.04, "In": 0.02, "Li": 0.0}, "lowest_empty_state_shares": {"O": 0.51, "Si": 0.05, "Hf": 0.02, "In": 0.4, "Li": 0.02}, "threshold_shift_V": -0.43, "largest_force_left_eV_per_angstrom": 0.082, "dopants": {"In": {"effective_coordination_number": 5.28, "oxygen_bond_angstrom": 2.171, "share_of_its_oxygens_on_Si": 0.39, "share_of_its_oxygens_on_Hf": 0.7}, "Li": {"effective_coordination_number": 2.82, "oxygen_bond_angstrom": 1.943, "share_of_its_oxygens_on_Si": 0.62, "share_of_its_oxygens_on_Hf": 0.46}}, "Si_O_Si_bridges": 43, "oxygens_on_one_Si": 10, "O_O_bonds": 0}, "structure_from_the_learned_potentials": {"cell_angstrom": [10.5, 10.5, 28.0], "elements": "O Si O Si O O O Si O O Si Si O O Si Si O Si O Si O O O O O O Si O O Si Si O Si O O O O O O O O O Si O Si Si Si Si O O O O O O O O Si Si O O O O Si Si O O Si O O O O Si O O Hf O Hf O O O O O O O Hf Hf O Hf O O O O O O O O O O O Hf O Hf O O O Hf Hf O Hf O Hf O O O O Hf O O O O O Hf Hf Hf O Hf O Hf O O O O O Hf Hf O Hf Hf Hf O Hf O Hf O In O In O O O Li Li In Li Li O O O O In", "tags": "1001101011100111000101100011100111001000000110010111100010001011001111101211211111111112221221112222222121112221222121212221111122212112222111221111111111111111", "positions_angstrom": [[8.654, 0.439, 12.445], [8.084, 5.656, 6.481], [2.458, 1.23, 7.678], [0.683, 2.874, 13.338], [4.369, 6.292, 9.822], [4.621, 7.228, 5.386], [2.507, 3.057, 9.736], [8.967, 0.831, 7.066], [4.056, 8.394, 11.491], [6.634, 8.784, 11.069], [3.031, 2.502, 11.176], [7.81, 8.662, 6.683], [7.625, 8.585, 8.316], [7.81, 6.839, 10.165], [3.525, 6.935, 11.136], [7.758, 8.427, 9.889], [8.011, 5.58, 8.11], [2.859, 3.557, 5.648], [8.404, 7.239, 6.154], [9.943, 7.636, 12.59], [5.014, 1.647, 7.124], [8.593, 7.78, 15.552], [7.329, 3.067, 11.48], [6.356, 9.006, 6.051], [0.539, 3.223, 7.846], [4.599, 8.04, 7.85], [5.956, 2.406, 11.076], [9.056, 4.646, 10.614], [8.36, 7.872, 12.808], [5.016, 5.669, 5.8], [3.93, 6.607, 8.276], [6.097, 0.897, 11.689], [1.259, 7.364, 9.145], [3.597, 5.884, 12.387], [9.648, 1.973, 6.117], [4.716, 5.544, 7.378], [0.336, 0.405, 10.838], [10.43, 6.488, 8.834], [6.643, 5.344, 5.716], [5.637, 10.237, 8.64], [2.336, 6.854, 8.034], [2.965, 3.714, 7.26], [6.07, 1.26, 8.271], [7.489, 5.041, 12.985], [6.841, 8.33, 12.713], [10.417, 3.417, 6.327], [4.815, 8.59, 6.32], [10.261, 0.175, 12.374], [9.85, 0.458, 8.36], [10.08, 6.907, 11.174], [9.735, 3.437, 12.759], [3.371, 0.956, 11.07], [2.01, 7.054, 10.563], [3.967, 4.629, 5.054], [7.546, 1.38, 7.624], [0.984, 8.976, 8.925], [7.148, 0.662, 13.033], [3.644, 0.997, 6.535], [3.87, 9.921, 6.105], [9.304, 4.615, 6.096], [4.601, 3.212, 11.624], [1.226, 3.705, 5.345], [9.27, 6.089, 9.934], [8.451, 4.105, 12.041], [8.76, 9.914, 6.278], [3.258, 1.998, 5.289], [10.371, 10.022, 9.549], [6.579, 9.698, 13.517], [5.843, 2.324, 9.479], [0.113, 9.123, 12.75], [10.221, 9.998, 17.166], [2.073, 2.758, 8.212], [1.111, 3.791, 14.575], [3.287, 9.069, 21.125], [8.569, 8.912, 17.46], [5.095, 10.43, 19.121], [1.535, 7.955, 21.41], [1.621, 7.517, 19.205], [0.15, 4.981, 17.094], [3.661, 7.488, 17.295], [5.252, 5.118, 18.627], [1.593, 2.384, 19.227], [10.36, 2.36, 17.276], [1.544, 10.38, 18.953], [3.274, 0.961, 18.781], [3.348, 6.231, 18.789], [6.722, 2.541, 17.16], [10.286, 0.042, 22.513], [8.534, 4.139, 22.939], [5.033, 4.139, 22.946], [8.37, 5.116, 15.866], [8.537, 1.334, 22.888], [1.538, 9.393, 22.937], [5.102, 7.658, 19.337], [6.735, 10.082, 17.104], [8.522, 5.207, 18.799], [10.285, 9.069, 21.124], [8.534, 9.391, 22.939], [5.035, 6.582, 22.889], [3.287, 5.289, 22.515], [10.282, 1.292, 20.928], [3.287, 0.038, 22.516], [1.532, 6.583, 22.882], [8.258, 7.848, 19.252], [1.531, 1.335, 22.886], [10.466, 6.091, 18.905], [10.237, 6.475, 15.671], [1.652, 4.966, 19.102], [6.786, 0.04, 22.515], [3.288, 3.819, 21.124], [8.534, 2.704, 21.413], [1.469, 7.412, 15.829], [6.781, 3.82, 21.126], [3.287, 1.292, 20.933], [5.036, 9.39, 22.942], [1.587, 3.57, 17.54], [6.78, 6.543, 20.933], [0.487, 1.241, 13.372], [6.783, 9.071, 21.123], [8.485, 2.432, 19.248], [10.285, 6.542, 20.929], [8.534, 7.955, 21.413], [6.784, 5.288, 22.517], [7.035, 6.416, 15.306], [5.464, 5.002, 15.296], [10.296, 0.944, 18.743], [0.038, 6.573, 13.657], [5.051, 8.955, 17.719], [1.538, 4.141, 22.939], [3.286, 6.542, 20.932], [5.039, 1.333, 22.891], [5.006, 2.49, 19.161], [8.537, 6.58, 22.883], [6.876, 6.354, 18.911], [6.822, 1.128, 18.798], [10.286, 3.817, 21.124], [5.035, 7.952, 21.414], [1.537, 2.704, 21.412], [10.286, 5.289, 22.512], [3.299, 2.331, 17.198], [4.898, 3.602, 17.359], [6.936, 1.749, 14.128], [5.034, 2.702, 21.416], [6.784, 1.294, 20.931], [1.597, 8.831, 17.383], [8.49, 10.444, 18.922], [8.671, 3.62, 17.354], [6.026, 7.187, 13.545], [6.538, 7.314, 17.093], [1.952, 3.072, 12.244], [3.085, 6.418, 15.904], [1.624, 5.346, 13.247], [5.354, 5.051, 13.155], [6.742, 1.135, 15.772], [6.516, 5.685, 9.061], [3.203, 4.861, 17.122], [9.108, 9.225, 10.215], [3.435, 10.045, 17.224], [10.053, 7.439, 17.54], [4.721, 10.008, 10.49]]}, "structure_after_r2SCAN": {"cell_angstrom": [10.5, 10.5, 28.0], "elements": "O Si O Si O O O Si O O Si Si O O Si Si O Si O Si O O O O O O Si O O Si Si O Si O O O O O O O O O Si O Si Si Si Si O O O O O O O O Si Si O O O O Si Si O O Si O O O O Si O O Hf O Hf O O O O O O O Hf Hf O Hf O O O O O O O O O O O Hf O Hf O O O Hf Hf O Hf O Hf O O O O Hf O O O O O Hf Hf Hf O Hf O Hf O O O O O Hf Hf O Hf Hf Hf O Hf O Hf O In O In O O O Li Li In Li Li O O O O In", "tags": "1001101011100111000101100011100111001000000110010111100010001011001111101211211111111112221221112222222121112221222121212221111122212112222111221111111111111111", "positions_angstrom": [[8.676, 0.435, 12.422], [8.084, 5.656, 6.481], [2.458, 1.23, 7.678], [0.751, 2.832, 13.314], [4.386, 6.289, 9.813], [4.621, 7.228, 5.386], [2.543, 3.059, 9.721], [8.967, 0.831, 7.066], [4.03, 8.378, 11.485], [6.601, 8.77, 11.024], [3.076, 2.5, 11.153], [7.81, 8.662, 6.683], [7.625, 8.585, 8.316], [7.739, 6.82, 10.134], [3.525, 6.913, 11.124], [7.745, 8.418, 9.88], [8.011, 5.58, 8.11], [2.859, 3.557, 5.648], [8.404, 7.239, 6.154], [9.919, 7.61, 12.502], [5.014, 1.647, 7.124], [8.916, 7.666, 15.268], [7.379, 3.08, 11.439], [6.356, 9.006, 6.051], [0.539, 3.223, 7.846], [4.599, 8.04, 7.85], [6.015, 2.401, 11.031], [9.117, 4.657, 10.583], [8.31, 7.766, 12.791], [5.016, 5.669, 5.8], [3.93, 6.607, 8.276], [6.16, 0.862, 11.552], [1.249, 7.357, 9.152], [3.607, 5.82, 12.334], [9.648, 1.973, 6.117], [4.716, 5.544, 7.378], [0.357, 0.38, 10.832], [10.43, 6.488, 8.834], [6.643, 5.344, 5.716], [5.637, 10.237, 8.64], [2.336, 6.854, 8.034], [2.965, 3.714, 7.26], [6.07, 1.26, 8.271], [7.578, 5.058, 12.921], [6.798, 8.29, 12.635], [10.417, 3.417, 6.327], [4.815, 8.59, 6.32], [10.277, 0.148, 12.362], [9.85, 0.458, 8.36], [9.997, 7.029, 11.025], [9.812, 3.423, 12.734], [3.411, 0.959, 11.064], [2.003, 7.005, 10.562], [3.967, 4.629, 5.054], [7.546, 1.38, 7.624], [0.984, 8.976, 8.925], [7.144, 0.631, 12.926], [3.644, 0.997, 6.535], [3.87, 9.921, 6.105], [9.304, 4.615, 6.096], [4.658, 3.199, 11.601], [1.226, 3.705, 5.345], [9.207, 6.087, 9.842], [8.535, 4.093, 12.0], [8.76, 9.914, 6.278], [3.258, 1.998, 5.289], [10.36, 10.014, 9.545], [6.584, 9.671, 13.439], [5.862, 2.369, 9.439], [0.072, 9.09, 12.74], [10.581, 9.893, 16.791], [2.073, 2.758, 8.212], [1.258, 3.706, 14.556], [3.614, 8.98, 20.731], [8.914, 8.841, 17.126], [5.43, 10.328, 18.731], [1.862, 7.866, 21.017], [1.954, 7.423, 18.821], [0.426, 4.875, 16.801], [3.95, 7.428, 16.915], [5.56, 5.026, 18.244], [1.923, 2.292, 18.805], [10.67, 2.249, 16.884], [1.906, 10.29, 18.564], [3.632, 0.898, 18.374], [3.676, 6.133, 18.397], [7.044, 2.453, 16.82], [10.613, -0.048, 22.12], [8.862, 4.05, 22.546], [5.36, 4.05, 22.553], [8.681, 4.991, 15.536], [8.864, 1.244, 22.495], [1.865, 9.304, 22.543], [5.418, 7.57, 18.943], [7.086, 9.992, 16.738], [8.834, 5.139, 18.442], [10.612, 8.98, 20.73], [8.861, 9.302, 22.546], [5.362, 6.493, 22.496], [3.614, 5.2, 22.122], [10.61, 1.203, 20.535], [3.614, -0.051, 22.122], [1.859, 6.494, 22.488], [8.543, 7.782, 18.868], [1.858, 1.246, 22.492], [10.824, 5.979, 18.566], [10.55, 6.361, 15.42], [2.008, 4.862, 18.714], [7.113, -0.05, 22.122], [3.615, 3.73, 20.731], [8.861, 2.614, 21.02], [1.774, 7.293, 15.426], [7.108, 3.731, 20.732], [3.614, 1.203, 20.54], [5.363, 9.301, 22.549], [1.906, 3.473, 17.094], [7.107, 6.454, 20.54], [0.53, 1.207, 13.345], [7.11, 8.982, 20.73], [8.813, 2.355, 18.881], [10.612, 6.452, 20.535], [8.861, 7.865, 21.019], [7.111, 5.199, 22.124], [7.415, 6.302, 14.907], [5.764, 4.834, 15.115], [10.663, 0.853, 18.357], [0.108, 6.446, 13.381], [5.387, 8.863, 17.324], [1.865, 4.052, 22.545], [3.614, 6.453, 20.538], [5.366, 1.244, 22.498], [5.32, 2.386, 18.776], [8.864, 6.491, 22.49], [7.185, 6.267, 18.516], [7.143, 1.041, 18.431], [10.614, 3.728, 20.73], [5.362, 7.863, 21.021], [1.864, 2.614, 21.018], [10.613, 5.2, 22.119], [3.645, 2.264, 16.772], [5.22, 3.565, 16.91], [6.85, 1.769, 13.944], [5.362, 2.613, 21.022], [7.111, 1.205, 20.538], [1.961, 8.741, 16.991], [8.843, 10.381, 18.547], [8.982, 3.518, 17.034], [5.974, 7.121, 13.395], [6.826, 7.197, 16.695], [1.993, 3.073, 12.208], [3.406, 6.377, 15.518], [1.746, 5.306, 12.949], [5.387, 4.97, 13.064], [6.937, 1.029, 15.553], [6.466, 5.677, 9.045], [3.492, 4.802, 16.703], [9.057, 9.278, 10.206], [3.788, 9.984, 16.818], [10.398, 7.356, 17.227], [4.695, 9.978, 10.46]]}, "run_times": ["melt and quench of 2 cells with the learned potential PET-MAD, 64 runs (160 atoms): 4,083 to 8,524 s each on 4 vCPUs (AMD EPYC).", "r²SCAN relaxation, 127 runs (160 atoms): 105 to 904 s each on 16 vCPUs (AMD EPYC, Intel Xeon).", "HSE06 single point, 4 runs (160 atoms): 442 to 1,433 s each on 16 vCPUs (AMD EPYC, Intel Xeon)."]}